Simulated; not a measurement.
{"formula": "La2Si2O7", "space_group": "P-1", "property": "lattice thermal conductivity", "of": {"temperature_K": 300}, "method": {"name": "the phonons' Boltzmann equation with three-phonon, four-phonon and isotope scattering, and wave-like tunnelling between branches, on forces from r²SCAN", "program": "The DFT code, phono3py 4.13 and FourPhonon 1.3, with our own scripts for the force constants", "known_error": "Our test against measurement left out runs that failed such a check."}, "notes": ["Wavevectors q are in the reciprocal axes of the conventional cell.", "The remaining notes are on the crystal's structure and ground state.", "The gap in r²SCAN is typically 20 to 30% too narrow, by our tests."], "caution": "Some of these results are doubtful; see the notes after them.", "structure": {"cell": {"a": 6.82, "b": 6.875, "c": 12.517, "alpha": 82.84, "beta": 88.3, "gamma": 88.88}, "sites": [["La", "2i", 0.0809, 0.3337, 0.1558], ["La", "2i", 0.2377, 0.7152, 0.3517], ["La", "2i", 0.3226, 0.2631, 0.8615], ["La", "2i", 0.3692, 0.8671, 0.6394], ["Si", "2i", 0.1625, 0.8141, 0.0885], ["Si", "2i", 0.1634, 0.1942, 0.4118], ["Si", "2i", 0.2268, 0.3956, 0.6068], ["Si", "2i", 0.4302, 0.7844, 0.8962], ["O", "2i", 0.0037, 0.3266, 0.9517], ["O", "2i", 0.0182, 0.8663, 0.6546], ["O", "2i", 0.0608, 0.9817, 0.1499], ["O", "2i", 0.0766, 0.4155, 0.7086], ["O", "2i", 0.0926, 0.2832, 0.5242], ["O", "2i", 0.2937, 0.6384, 0.8385], ["O", "2i", 0.2974, 0.3521, 0.3363], ["O", "2i", 0.2995, 0.9035, 0.9827], ["O", "2i", 0.3035, 0.5971, 0.5423], ["O", "2i", 0.3085, 0.67, 0.1655], ["O", "2i", 0.3072, 0.0053, 0.447], ["O", "2i", 0.3804, 0.3151, 0.045], ["O", "2i", 0.4026, 0.2505, 0.6531], ["O", "2i", 0.4886, 0.9621, 0.8039]], "relaxed_in": "r²SCAN", "starting_structure": "a measured one from the Crystallography Open Database"}, "values": {"conductivity_W_per_m_K": null}, "ground_state": {"method": "r²SCAN", "program": "dft", "energy_above_hull_meV_per_atom": 0, "magnetic_order": "none"}, "notes_on_the_results": {"notes": ["The conductivity isn't settled, since the mesh of phonons is too coarse for it.", "The solution itself came to 2.26 W/(m K), as a mean over directions. That and the figures below may be far off, and count as no values. The force constants were fitted to the forces in 142 randomly displaced supercells, with Born charges found by perturbation theory with r²SCAN.", "By direction, the solution came to 2.54 W/(m K) along a, 2.12 along b and 2.19 along c, and its principal values are 1.84, 2.33 and 2.62. The lowest lies 43° from the normal to a and c.", "The heat capacity is 2.20 MJ/(m³ K). In displacements as large as classical thermal motion's, the cubic forces are 14% of the harmonic ones. The strongest bonds set that figure, which says little of a loosely held atom. Over all the modes, most of which carry little heat, the phonons' widths are on average 2.1% of their frequencies. Four-phonon collisions make 8% of the scattering of those that carry the heat.", "Half of the heat is carried by phonons below 50 cm⁻¹, and nine tenths below 149, in a spectrum that reaches 1048 and whose widest gap runs from 706 to 837. Half is carried by free paths of over 24 nm, in modes that hold 0.57% of the heat capacity. Half is carried by phonons that are faster than 2.6 km/s, and half by those that live longer than 7.0 ps. These medians follow whichever modes still carry the heat, so more scattering can raise them.", "By frequency, in steps of 50 cm⁻¹ from zero, the shares of the heat are 50, 33, 7, 2, 1, 1 and 1%, with 5% above 350. By branch, counted from the lowest at each wavevector, the first 6 carry 29, 25, 13, 3, 5 and 2%, and the other 126 together 23%.", "These are the 8 modes with the largest shares of the heat on this mesh of 105 wavevectors, each with its number of equivalent wavevectors, its frequency, speed and lifetime, and their joint share: branch 3 at q = (1/7, 0, 0), ×2, 42 cm⁻¹, 5.6 km/s, 16 ps, 4.9%; branch 1 at q = (1/7, 0, 0), ×2, 15 cm⁻¹, 2.3 km/s, 72 ps, 4.0%; branch 2 at q = (1/7, 0, 0), ×2, 19 cm⁻¹, 2.8 km/s, 44 ps, 3.6%; branch 2 at q = (0, 0, 1/3), ×2, 26 cm⁻¹, 2.8 km/s, 23 ps, 2.8%; branch 1 at q = (0, 0, 1/3), ×2, 24 cm⁻¹, 2.8 km/s, 23 ps, 2.8%; branch 1 at q = (0, 1/5, 0), ×2, 22 cm⁻¹, 2.3 km/s, 28 ps, 2.4%; branch 2 at q = (0, 1/5, 0), ×2, 28 cm⁻¹, 2.8 km/s, 18 ps, 2.3%; branch 3 at q = (0, 1/5, 0), ×2, 52 cm⁻¹, 4.3 km/s, 7.2 ps, 2.2%. The modes nearest Γ also stand for the longer waves that the mesh misses, so their shares, and those of the lowest frequencies, depend on the mesh.", "It would be 7% higher without four-phonon scattering, the same with one isotope of each element, and the same by relaxation times, which treat every collision as resisting the flow. Tunnelling between modes gives 20% of it, or 0.45 W/(m K), which is left out of the shares of the heat above. Tunnelling isn't calculated again for any figure in grains, with one isotope or without four-phonon scattering. Our own correction for the longest sound waves, which phono3py's mesh samples poorly, gives 15% of the conductivity. In grains of 100 nm, whose walls scatter every phonon, it is 1.81 W/(m K), or 80% as much.", "A separate calculation of its harmonic spectrum, by frozen waves, found no imaginary mode at its own wavevectors."]}, "run_times": {"this_property": ["Drawing of randomly displaced supercells: 12 s on 4 vCPUs (AMD EPYC).", "r²SCAN single point, 146 runs: from 12 s (132 atoms, 2 k-points) to 1.8 min (220 atoms, 6 k-points) on 16 vCPUs (AMD EPYC), summing to 65 min.", "r²SCAN DFPT permittivity and Born charges with their ground state (44 atoms, 16 k-points, 16-point k-mesh for the density and further k-points of its own for the field's response): 4 s on one H100 GPU.", "phono3py and FourPhonon, phonon Boltzmann transport with three-phonon scattering and randomly sampled four-phonon processes, after a fit of force constants to given forces (44 atoms, 105 three-phonon q-points): 77 min on 16 vCPUs (Intel Xeon).", "Together these used 38 vCPU-hours and 4 s of an H100."]}}